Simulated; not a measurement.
{"formula": "Y12Ni6Ag", "space_group": "Im-3", "property": "a calculation that gave no result", "of": {"calculation": "magnetocrystalline anisotropy", "settings": {"functional": "r2SCAN", "self-consistent": false}}, "method": {"name": "magnetocrystalline anisotropy, for the crystal as relaxed in r²SCAN", "program": "dft"}, "notes": ["The remaining notes are on the crystal's structure and ground state.", "r²SCAN can give a metal moments that are too large, or that the real one lacks, and can choose the wrong order."], "structure": {"cell": {"a": 9.703}, "sites": [["Y", "24g", 0, 0.1873, 0.3038], ["Ni", "12e", 0.1221, 0, 0.5], ["Ag", "2a", 0, 0, 0]], "relaxed_in": "r²SCAN", "starting_structure": "a calculated one from the Alexandria database"}, "ground_state": {"method": "r²SCAN", "program": "dft", "energy_above_hull_meV_per_atom": 15, "magnetic_order": "ferromagnetic"}, "notes_on_the_results": {"notes": ["No orbital moments are given, since the spins' response to spin–orbit coupling could not be solved. By its cubic symmetry the crystal has no anisotropy of second order."]}, "run_times": {"this_calculation": ["r²SCAN single point with force-theorem magnetic anisotropy, stopped by an error (19 atoms, 5×5×5 k-mesh, spin-polarised): 2.6 min on 16 vCPUs (Intel Xeon)."]}}